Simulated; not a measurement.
{"subject": "Diffusion of B along the Σ11 (113)[1-10] symmetric tilt boundary of Ag (fcc)", "series": ["Solutes and the host's own atoms diffusing along the Σ11 (113)[1-10] symmetric tilt boundary of Ag (fcc), in which the moving element changes", "Diffusion of B along grain boundaries of Ag (fcc), in which the boundary changes", "Diffusion of B along the Σ11 (113)[1-10] symmetric tilt boundary of metals, in which the host changes"], "method": "Plane-wave PAW r²SCAN, at a cutoff of 420 eV, with no spin–orbit coupling, zero-point energy, tunnelling or entropy. The periodic cell has 110 sites and one defect, 8.7 Å from its images. Its size is fixed, as are the atoms at its second boundary, 13.8 Å away. The perfect crystal's cell has 108 sites, and meshes that are about as dense. A learned potential proposed the defect's forms and the hops between them, some of several atoms at once, within about 4.5 Å of the boundary. An optimiser of ours then relaxed on r²SCAN's forces the forms that might be lowest, and the forms and saddles of the lowest routes, aiming at 0.03 eV/Å, on 6 k-points and with a Gaussian smearing of 0.25 eV. Those runs had no spin. Hops in which atoms pass from site to site in a ring round the cell were left out. Each relaxed hop was traced from end to end, in steps that move no atom by more than about 1 Å, so a short one may have no points but its ends and its top. No frequencies were calculated. Each energy is a single point on 30 k-points, with a search for lower electronic states, extrapolated from a smearing of 0.15 eV. There the program solves a few k-points and interpolates to the rest, and the search's trials take a coarser mesh. The other methods are such single points on r²SCAN's deciding structures, on 30 k-points, scaled to their own volume of Ag: PBEsol (330 eV, lengths × 0.9869) and RPBE (330 eV, lengths × 1.0255). Lengths, charges and moments are r²SCAN's. A route is a chain of hops that carries B on without end, at least partly along the named direction, and its migration barrier is its highest point over that defect's lowest form. Each activation energy counts from the lowest state in its own cell, so where the boundary binds the mover it can have a higher one than the crystal and still carry more. An activation energy adds the cost of forming that defect from the lowest state of B in the same cell, with the host's atoms taken from or given to the perfect crystal. B was made to travel only as an interstitial.", "known_errors": "In random cases without a gap, a second search, twice as hard and on another potential, changed the easiest direction's value by 0.03 eV on average (2% of the mean value), and by over 0.1 eV in 4 of 32, and the other direction's by 0.02 eV on average (1% of the mean value), and by over 0.1 eV in 3 of 32. In tests, mostly of metals' grain boundaries, a new search in a cell of about twice the area changed the easiest direction's value by 0.15 eV on average (8% of the mean value), and by over 0.1 eV in 7 of 12, and the other direction's by 0.13 eV on average (6% of the mean value), and by over 0.1 eV in 3 of 11. One ordered boundary or interface at 0 K isn't a real one, which is more disordered and has many routes.", "lab_check": "This sort missed its lab check, of activation energies in metals. Differences between guests in one metal were off by 0.41 eV, or 148% of their measured size. Differences between metals' self-diffusion were off by 0.50 eV, or 54% of their measured size. Most guests' measurements are of the triple product, which includes segregation, and were compared with the route's top over the guest in the perfect crystal. The median of three of our higher-energy boundaries stood for a polycrystal. Each was taken in its easiest direction, though a real polycrystal needs the harder ones too.", "clean_boundary": {"method": "r²SCAN", "crystal": "fcc", "sigma": 11, "disorientation_deg": 50.48, "energy_J_m2": 0.181, "excess_volume_A": 0.16, "work_of_separation_J_m2": 1.95, "roomiest_hole_radius_A": 2.21, "roomiest_hole_radius_in_the_bulk_A": 2.05, "repeat_in_coincidence_cells": 1, "found_by": "A search of 4,305 trials on interatomic potentials, ranked by the learned PET-MAD, varied the grains' slide, the boundary's number of atoms and its repeat, at the crystal's composition. r²SCAN relaxed the lowest candidates, and this is the lowest of those that ended soundly, or the simplest that ties with it."}, "in_the_perfect_crystal": [{"defect": "B on a site", "searched": {"PET-MAD": {"starts": 5, "forms": 1}, "r²SCAN": {"forms": 1}}, "forms": [{"form": "A", "B": {"neighbours_A": {"Ag": [2.19, 2.19, 2.19, 2.19, 2.61]}, "next_atom_beyond_those_A": 3.2, "Voronoi_volume_A3": 15.0, "from_the_nearest_Ag_site_A": 1.49, "Bader_charge_e": -0.05}, "over_the_lowest_form_eV": {"r²SCAN": 0.0}}], "lowest_form_over_the_lowest_state_of_B_here_eV": {"r²SCAN": 0.76, "PBEsol": 0.88, "RPBE": 0.76}}, {"defect": "B as an interstitial", "searched": {"PET-MAD": {"starts": 19, "forms": 1, "paths": 3}, "r²SCAN": {"forms": 1, "paths": 1}}, "forms": [{"form": "A", "B": {"neighbours_A": {"Ag": [2.18, 2.18, 2.18, 2.18, 2.18, 2.18]}, "next_atom_beyond_those_A": 3.57, "Voronoi_volume_A3": 10.3, "Bader_charge_e": -0.02}, "over_the_lowest_form_eV": {"r²SCAN": 0.0}}], "lowest_form_over_the_lowest_state_of_B_here_eV": {"r²SCAN": 0.0, "PBEsol": 0.0, "RPBE": 0.0}, "main_hops": [{"hop": 1, "between_forms": ["A", "A"], "atoms_that_move_A": [["B", 2.9]], "B_at_the_top": {"neighbours_A": {"Ag": [2.02, 2.02, 2.39, 2.39, 2.39, 2.39]}, "next_atom_beyond_those_A": 3.28, "Voronoi_volume_A3": 11.5, "Bader_charge_e": -0.0}, "top_over_its_two_ends_eV": {"r²SCAN": [0.87, 0.87]}, "top_over_the_lowest_form_eV": {"r²SCAN": 0.87}}], "lowest_route_in_any_direction": {"hops_in_a_repeat": 1, "repeat_A": 2.9, "highest_hop": 1, "migration_barrier_eV": {"r²SCAN": 0.87, "PBEsol": 1.0, "RPBE": 0.82}}}], "at_the_boundary": [{"defect": "B on a site", "searched": {"PET-MAD": {"starts": 20, "forms": 5}, "r²SCAN": {"forms": 1}}, "forms": [{"form": "A", "B": {"height_A": 0.08, "neighbours_A": {"Ag": [2.25, 2.25, 2.26, 2.26, 2.28, 2.28, 2.68]}, "next_atom_beyond_those_A": 3.21, "Voronoi_volume_A3": 11.6, "from_the_nearest_Ag_site_A": 2.17, "Bader_charge_e": -0.11}, "over_the_lowest_form_eV": {"r²SCAN": 0.0}}], "lowest_form_over_the_lowest_state_of_B_here_eV": {"r²SCAN": 0.76, "PBEsol": 0.91, "RPBE": 0.58}}, {"defect": "B as an interstitial", "searched": {"PET-MAD": {"starts": 51, "forms": 6, "paths": 68}, "r²SCAN": {"forms": 2, "paths": 3, "further_tops_looked_at": 15}}, "forms": [{"form": "A", "B": {"height_A": 0.01, "neighbours_A": {"Ag": [2.27, 2.27, 2.28, 2.28, 2.28, 2.28]}, "next_atom_beyond_those_A": 2.81, "Voronoi_volume_A3": 11.1, "Bader_charge_e": -0.13}, "over_the_lowest_form_eV": {"r²SCAN": 0.0}}, {"form": "B", "B": {"height_A": 1.8, "neighbours_A": {"Ag": [2.17, 2.17, 2.19, 2.19, 2.19, 2.24]}, "next_atom_beyond_those_A": 3.56, "Voronoi_volume_A3": 10.6, "Bader_charge_e": -0.03}, "over_the_lowest_form_eV": {"r²SCAN": 0.48}}], "lowest_form_over_the_lowest_state_of_B_here_eV": {"r²SCAN": 0.0, "PBEsol": 0.0, "RPBE": 0.0}, "main_hops": [{"hop": 1, "between_forms": ["B", "A"], "atoms_that_move_A": [["B", 2.89]], "B_at_the_top": {"height_A": 0.8, "neighbours_A": {"Ag": [2.09, 2.12, 2.12]}, "next_atom_beyond_those_A": 2.6, "Voronoi_volume_A3": 12.6, "Bader_charge_e": -0.0}, "top_over_its_two_ends_eV": {"r²SCAN": [0.52, 0.99]}, "top_over_the_lowest_form_eV": {"r²SCAN": 0.99}}, {"hop": 2, "between_forms": ["B", "B"], "atoms_that_move_A": [["B", 2.9]], "B_at_the_top": {"height_A": 0.38, "neighbours_A": {"Ag": [2.1, 2.1, 2.11, 2.23, 2.28]}, "next_atom_beyond_those_A": 3.09, "Voronoi_volume_A3": 12.2, "Bader_charge_e": 0.05}, "top_over_its_two_ends_eV": {"r²SCAN": [0.53, 0.53]}, "top_over_the_lowest_form_eV": {"r²SCAN": 1.01}}, {"hop": 3, "between_forms": ["A", "B"], "atoms_that_move_A": [["B", 3.45]], "B_at_the_top": {"height_A": 1.16, "neighbours_A": {"Ag": [2.05, 2.06, 2.31, 2.32, 2.45, 2.51]}, "next_atom_beyond_those_A": 3.17, "Voronoi_volume_A3": 11.9, "Bader_charge_e": -0.02}, "top_over_its_two_ends_eV": {"r²SCAN": [1.1, 0.62]}, "top_over_the_lowest_form_eV": {"r²SCAN": 1.1}}], "lowest_route_along_[1-10]": {"hops_in_a_repeat": 1, "repeat_A": {"[1-10]": 2.9, "[33-2]": 0.0}, "highest_hop": 2, "migration_barrier_eV": {"r²SCAN": 1.01, "PBEsol": 1.19, "RPBE": 0.85}}, "lowest_route_along_[33-2]": {"hops_in_a_repeat": 2, "repeat_A": {"[1-10]": 1.45, "[33-2]": 4.81}, "highest_hop": 3, "migration_barrier_eV": {"r²SCAN": 1.1, "PBEsol": 1.26, "RPBE": 0.95}}}], "result": {"in the perfect crystal": {"carried_in_r²SCAN_by": "B as an interstitial", "activation_energy_eV": {"r²SCAN": 0.87, "PBEsol": 1.0, "RPBE": 0.82}}, "along [1-10]": {"carried_in_r²SCAN_by": "B as an interstitial", "activation_energy_eV": {"r²SCAN": 1.01, "PBEsol": 1.19, "RPBE": 0.85}}, "along [33-2]": {"carried_in_r²SCAN_by": "B as an interstitial", "activation_energy_eV": {"r²SCAN": 1.1, "PBEsol": 1.26, "RPBE": 0.95}}, "segregation_energy_eV_negative_if_bound": {"r²SCAN": -0.52, "PBEsol": -0.64, "RPBE": -0.37}, "easiest_top_over_the_lowest_state_in_the_perfect_crystal_eV": {"r²SCAN": 0.49, "PBEsol": 0.55, "RPBE": 0.49}, "easiest_direction_less_the_perfect_crystal_eV": {"r²SCAN": 0.13, "PBEsol": 0.19, "RPBE": 0.04}, "agreement": "In r²SCAN and PBEsol the activation energy is higher along the boundary. In RPBE the difference is within 0.05 eV of zero. They span 0.15 eV, or 79% of the largest.", "with_the_segregation_energy_counted": {"about": "That difference plus the segregation energy is the change in the activation energy of the flux of B, while it's dilute and in equilibrium with the perfect crystal. A strongly bound one soon fills its sites, and then gains less.", "easiest_direction_less_the_perfect_crystal_eV": {"r²SCAN": -0.39, "PBEsol": -0.45, "RPBE": -0.33}, "agreement": "The methods agree on the sign. In r²SCAN, PBEsol and RPBE that flux has a lower activation energy along the boundary. They span 0.12 eV, or 27% of the largest."}, "log10_rates": {"about": "The common logarithm of (kT/h) exp(−E/kT), per second, with that activation energy as E. The prefactor is assumed, and entropies and correlation are left out, so it may be off by a few powers of ten.", "at_100_C": {"easiest direction": {"r²SCAN": -0.8, "PBEsol": -3.2, "RPBE": 1.4, "spread": 4.6}, "perfect crystal": {"r²SCAN": 1.1, "PBEsol": -0.6, "RPBE": 1.8, "spread": 2.4}}, "at_400_C": {"easiest direction": {"r²SCAN": 5.6, "PBEsol": 4.2, "RPBE": 6.8, "spread": 2.6}, "perfect crystal": {"r²SCAN": 6.6, "PBEsol": 5.7, "RPBE": 7.0, "spread": 1.3}}}}, "structures": {"of": "B as an interstitial, at the boundary, relaxed in r²SCAN", "cell_A": [[7.2568, 4.8136, 0.0], [-7.2568, 4.8136, 0.0], [0.0, 0.0, 27.5464]], "boundary_at_z_A": 13.77, "symbols": "Ag Ag Ag Ag Ag Ag Ag Ag Ag Ag Ag Ag Ag Ag Ag Ag Ag Ag Ag Ag Ag Ag Ag Ag Ag Ag Ag Ag Ag Ag Ag Ag Ag Ag Ag Ag Ag Ag Ag Ag Ag Ag Ag Ag Ag Ag Ag Ag Ag Ag Ag Ag Ag Ag Ag Ag Ag Ag Ag Ag Ag Ag Ag Ag Ag Ag Ag Ag Ag Ag Ag Ag Ag Ag Ag Ag Ag Ag Ag Ag Ag Ag Ag Ag Ag Ag Ag Ag Ag Ag Ag Ag Ag Ag Ag Ag Ag Ag Ag Ag Ag Ag Ag Ag Ag Ag Ag Ag Ag Ag B", "lowest_form_A": [[-0.73, 7.23, 0.0], [-2.18, 5.03, 1.37], [-2.18, 5.03, 26.18], [2.18, 7.23, 0.0], [0.73, 5.03, 1.37], [0.73, 5.03, 26.18], [3.63, 2.42, 0.0], [2.18, 0.22, 1.37], [2.18, 0.22, 26.18], [5.08, 7.23, 0.0], [3.63, 5.03, 1.37], [3.63, 5.03, 26.18], [7.98, 7.23, 0.0], [6.53, 5.03, 1.37], [6.53, 5.03, 26.18], [-2.18, 7.65, 2.52], [-3.63, 5.47, 3.81], [-0.72, 8.09, 5.01], [-2.18, 5.91, 6.27], [-2.18, 8.53, 7.48], [-3.63, 6.35, 8.73], [-0.72, 8.97, 9.93], [-2.18, 6.78, 11.23], [-2.13, 9.39, 12.37], [-3.63, 7.18, 13.78], [-2.13, 9.38, 15.18], [-2.18, 6.78, 16.33], [-0.72, 8.97, 17.62], [-3.63, 6.35, 18.82], [-2.18, 8.53, 20.07], [-2.18, 5.91, 21.28], [-0.73, 8.09, 22.54], [-3.63, 5.47, 23.74], [-2.18, 7.65, 25.03], [0.73, 7.65, 2.52], [-0.72, 5.47, 3.81], [2.18, 8.09, 5.01], [0.73, 5.91, 6.27], [0.73, 8.53, 7.48], [-0.73, 6.35, 8.73], [2.18, 8.97, 9.94], [0.7, 6.8, 11.22], [0.74, 9.41, 12.4], [-0.73, 7.19, 13.78], [0.74, 9.41, 15.16], [0.7, 6.8, 16.33], [2.18, 8.97, 17.61], [-0.73, 6.35, 18.82], [0.73, 8.53, 20.07], [0.73, 5.91, 21.28], [2.18, 8.09, 22.54], [-0.72, 5.47, 23.74], [0.73, 7.65, 25.03], [2.18, 2.84, 2.52], [0.73, 0.66, 3.81], [3.63, 3.27, 5.01], [2.18, 1.09, 6.27], [2.18, 3.72, 7.48], [0.73, 1.54, 8.73], [3.63, 4.15, 9.94], [2.18, 1.97, 11.23], [2.13, 4.57, 12.37], [0.73, 2.38, 13.78], [2.13, 4.57, 15.18], [2.18, 1.97, 16.33], [3.63, 4.15, 17.62], [0.73, 1.54, 18.82], [2.18, 3.72, 20.07], [2.18, 1.09, 21.28], [3.63, 3.27, 22.54], [0.72, 0.66, 23.74], [2.18, 2.84, 25.03], [3.63, 7.65, 2.52], [2.18, 5.47, 3.81], [5.08, 8.09, 5.01], [3.63, 5.91, 6.27], [3.63, 8.53, 7.48], [2.18, 6.35, 8.75], [5.07, 8.96, 9.94], [3.63, 6.8, 11.25], [3.63, 9.42, 12.4], [2.13, 7.26, 13.78], [3.63, 9.42, 15.15], [3.63, 6.79, 16.3], [5.08, 8.97, 17.61], [2.18, 6.35, 18.8], [3.63, 8.53, 20.07], [3.63, 5.91, 21.28], [5.08, 8.09, 22.54], [2.18, 5.47, 23.74], [3.63, 7.65, 25.03], [6.53, 7.65, 2.52], [5.08, 5.47, 3.81], [7.98, 8.09, 5.01], [6.53, 5.91, 6.27], [6.53, 8.53, 7.48], [5.08, 6.35, 8.75], [7.98, 8.97, 9.93], [6.56, 6.8, 11.22], [6.52, 9.4, 12.4], [5.13, 7.26, 13.78], [6.52, 9.4, 15.16], [6.55, 6.8, 16.33], [7.98, 8.97, 17.62], [5.08, 6.35, 18.8], [6.53, 8.53, 20.07], [6.53, 5.91, 21.28], [7.98, 8.09, 22.54], [5.08, 5.47, 23.74], [6.53, 7.65, 25.03], [3.63, 5.56, 13.78]], "top_of_the_easiest_route_A": [[-0.73, 7.23, 0.0], [-2.18, 5.03, 1.37], [-2.18, 5.03, 26.18], [2.18, 7.23, 0.0], [0.73, 5.03, 1.37], [0.73, 5.03, 26.18], [3.63, 2.42, 0.0], [2.18, 0.22, 1.37], [2.18, 0.22, 26.18], [5.08, 7.23, 0.0], [3.63, 5.03, 1.37], [3.63, 5.03, 26.18], [7.98, 7.23, 0.0], [6.53, 5.03, 1.37], [6.53, 5.03, 26.18], [-2.18, 7.66, 2.51], [-3.63, 5.48, 3.8], [-0.73, 8.11, 4.99], [-2.18, 5.94, 6.26], [-2.18, 8.57, 7.46], [-3.62, 6.4, 8.75], [-0.72, 9.01, 9.91], [-2.18, 6.86, 11.36], [-2.18, 9.68, 12.25], [-3.98, 6.95, 13.86], [-2.17, 9.36, 15.08], [-2.18, 6.74, 16.26], [-0.73, 8.92, 17.59], [-3.62, 6.32, 18.81], [-2.18, 8.5, 20.07], [-2.18, 5.88, 21.28], [-0.73, 8.06, 22.55], [-3.63, 5.45, 23.74], [-2.18, 7.64, 25.03], [0.72, 7.65, 2.51], [-0.73, 5.48, 3.8], [2.18, 8.11, 5.0], [0.72, 5.94, 6.25], [0.72, 8.56, 7.45], [-0.74, 6.4, 8.75], [2.16, 9.02, 9.91], [0.74, 6.8, 11.2], [0.73, 9.4, 12.39], [-0.37, 6.94, 13.86], [0.77, 9.35, 15.16], [0.78, 6.73, 16.39], [2.18, 8.92, 17.65], [-0.73, 6.32, 18.81], [0.72, 8.49, 20.08], [0.72, 5.88, 21.28], [2.17, 8.06, 22.55], [-0.73, 5.45, 23.74], [0.72, 7.64, 25.03], [2.18, 2.84, 2.51], [0.73, 0.67, 3.8], [3.63, 3.3, 4.99], [2.18, 1.12, 6.25], [2.18, 3.75, 7.45], [0.73, 1.58, 8.69], [3.62, 4.2, 9.91], [2.16, 1.98, 11.2], [2.17, 4.58, 12.39], [0.58, 2.33, 13.77], [2.14, 4.53, 15.16], [2.13, 1.92, 16.39], [3.64, 4.11, 17.59], [0.71, 1.49, 18.84], [2.19, 3.68, 20.08], [2.18, 1.06, 21.29], [3.63, 3.25, 22.55], [0.73, 0.64, 23.74], [2.18, 2.83, 25.03], [3.63, 7.66, 2.51], [2.17, 5.48, 3.8], [5.08, 8.11, 5.0], [3.63, 5.94, 6.25], [3.63, 8.57, 7.47], [2.17, 6.39, 8.69], [5.08, 9.06, 9.93], [3.59, 6.88, 11.14], [3.62, 9.38, 12.39], [2.33, 7.14, 13.77], [3.63, 9.3, 15.21], [3.65, 6.71, 16.34], [5.08, 8.93, 17.64], [2.19, 6.3, 18.84], [3.63, 8.5, 20.09], [3.63, 5.88, 21.3], [5.08, 8.07, 22.55], [2.18, 5.45, 23.74], [3.63, 7.64, 25.04], [6.53, 7.66, 2.51], [5.08, 5.49, 3.8], [7.98, 8.11, 5.0], [6.53, 5.94, 6.25], [6.53, 8.57, 7.47], [5.08, 6.39, 8.71], [8.0, 9.02, 9.91], [6.57, 6.88, 11.14], [6.54, 9.38, 12.39], [5.08, 7.24, 13.78], [6.53, 9.3, 15.21], [6.51, 6.71, 16.34], [7.98, 8.92, 17.65], [5.08, 6.3, 18.83], [6.53, 8.5, 20.09], [6.53, 5.88, 21.3], [7.99, 8.06, 22.54], [5.08, 5.45, 23.74], [6.53, 7.64, 25.04], [5.08, 3.09, 13.39]]}, "run_times": ["search for forms and paths on the learned potential PET-MAD, 12 runs (108 to 111 atoms): 2 to 456 s each on 8 vCPUs (AMD EPYC, Intel Xeon).", "search for forms and paths on the learned potential PET-MAD (111 atoms): 790 s on 16 vCPUs (AMD EPYC).", "force constants on the learned potential PET-MAD, from which DFT's optimiser starts, 5 runs (110 to 111 atoms): 34 to 98 s each on 8 vCPUs (AMD EPYC, Intel Xeon).", "r²SCAN relaxations of forms, paths and saddles in the DFT code, 7 runs (110 to 111 atoms): 12 to 70 s each on one H100.", "r²SCAN single point, with a search for lower electronic states, in the DFT code, 10 runs (108 to 111 atoms): 33 to 40 s each on one H100.", "PBEsol stresses of the perfect crystal, for its lattice, in the DFT code (1 atoms): 7 s on 16 vCPUs (AMD EPYC).", "PBEsol single point, with a search for lower electronic states, in the DFT code, 8 runs (108 to 111 atoms): 18 to 33 s each on one H100.", "RPBE stresses of the perfect crystal, for its lattice, in the DFT code (1 atoms): 5 s on 16 vCPUs (AMD EPYC).", "RPBE single point, with a search for lower electronic states, in the DFT code, 8 runs (108 to 111 atoms): 13 to 23 s each on one H100.", "r²SCAN relaxations of forms, paths and saddles in the DFT code, 3 runs (108 to 109 atoms): 300 to 881 s each on 8 vCPUs (AMD EPYC 9755).", "r²SCAN single point, with a search for lower electronic states, in the DFT code (108 atoms): 186 s on 16 vCPUs (AMD EPYC).", "PBEsol single point, with a search for lower electronic states, in the DFT code (108 atoms): 62 s on 16 vCPUs (AMD EPYC).", "RPBE single point, with a search for lower electronic states, in the DFT code (108 atoms): 65 s on 16 vCPUs (AMD EPYC)."]}